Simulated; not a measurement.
{"formula": "Sr3SnBr8", "space_group": "C222", "property": "relaxed structure and formation energy", "method": {"name": "r²SCAN+rVV10", "program": "dft"}, "notes": ["A learned potential took the relaxation's first steps, and DFT finished it. No distortion of lower symmetry was looked for, except any that an order of spins or orbitals brings, so the crystal may be unstable against one.", "The values with spin–orbit coupling rest on a further run, with no atom moved. All the others leave it out.", "The hull is built from a list of measured and predicted phases of these elements, in the same method. Most of those were relaxed by a learned potential and then loosely by DFT, which in a few left the potential's cell as it was.", "A label such as Sr1 counts that element's sites, in the structure's order.", "Our list of phases has no other structure of this formula, so none was compared.", "The gap of a halide in r²SCAN+rVV10 is typically 25 to 35% too narrow, by our tests.", "With spin–orbit coupling a gap in r²SCAN+rVV10 is usually too narrow, so it needn't be nearer the real one than the gap without."], "values": {"formation_energy_eV_per_atom": -1.946, "energy_above_hull_meV_per_atom": 80, "cohesive_energy_eV_per_atom": 3.71, "band_gap_eV": 3.7, "gap_is_direct": false, "least_direct_gap_eV": 3.89, "density_g_per_cm3": 3.61, "volume_Å3_per_atom": 39.11, "magnetic_order": "none", "formation_energy_with_spin_orbit_eV_per_atom": -1.94, "band_gap_with_spin_orbit_eV": 3.6, "least_direct_gap_with_spin_orbit_eV": 3.77, "dimensions_of_bonding": 3, "is_polar": false, "nearest_neighbours_Å": {"Sn–Br": 2.98, "Sr–Br": 3.02}, "neighbours": {"Sr1": "6 Br (2 at 3.03 and 4 at 3.04 Å) [SrBr₆ octahedron, angles 86 to 95°]", "Sr2": "6 Br (2 at 3.02, 2 at 3.03 and 2 at 3.05 Å) [SrBr₆ octahedron, angles 85 to 95°]", "Sn": "6 Br (2 at 2.98 and 4 at 2.99 Å) [SnBr₆ octahedron, angles 86 to 94°]", "Br1": "3 Sr at 3.03 Å", "Br2": "1 Sn at 2.98 Å and 2 Sr at 3.02 Å", "Br3": "1 Sn at 2.99 Å and 2 Sr at 3.04 and 3.05 Å"}, "lowest_mixture_of_other_formulas": [{"formula": "SrBr2", "space_group": "P4/n", "share_of_atoms": 0.75, "formation_energy_eV_per_atom": -2.424, "structure_is_from": "the Materials Project"}, {"formula": "SnBr2", "space_group": "Pnma", "share_of_atoms": 0.25, "formation_energy_eV_per_atom": -0.832, "structure_is_from": "the Materials Project"}], "energy_above_that_mixture_meV_per_atom": 80}, "structure": {"cell": {"a": 8.271, "b": 12.921, "c": 8.783}, "sites": [["Sr", "2a", 0, 0, 0], ["Sr", "4k", 0.25, 0.25, 0.7484], ["Sn", "2d", 0, 0, 0.5], ["Br", "4g", 0, 0.2345, 0], ["Br", "4h", 0, 0.2307, 0.5], ["Br", "8l", 0.2495, 0.0142, 0.7461]], "relaxed_in": "r²SCAN+rVV10", "before_relaxation": {"source": "a calculated one from the Alexandria database", "space_group": "C222", "cell": {"a": 8.421, "b": 13.682, "c": 8.87}, "sites": [["Sr", "2a", 0, 0, 0], ["Sr", "4k", 0.25, 0.25, 0.7486], ["Sn", "2d", 0, 0, 0.5], ["Br", "4g", 0, 0.2245, 0], ["Br", "4h", 0, 0.2205, 0.5], ["Br", "8l", 0.2454, 0.0246, 0.7464]]}}, "notes_on_the_results": {"notes": ["Through its 6 Br, Sr1 shares edges with 4 Sr and 2 Sn. Through its 6 Br, Sr2 shares edges with 2 Sr and 2 Sn, and corners with 4 Sr (Sr–Br–Sr 171 to 172°). Through its 6 Br, Sn shares edges with 6 Sr.", "The formation energy is relative to fcc Sr (ferromagnetic in r²SCAN+rVV10, unlike the real metal; the moments lower that metal by about 8 meV per Sr atom), grey Sn and solid Br₂.", "No moments survive from a start with parallel spins.", "The band gap is indirect, from a point near k = (0.47, 0, 0.5) to a point near k = (0.42, 0, 0). The least direct gap lies at the zone-boundary point k = (0, 0, 0.5). Here k is in the reciprocal axes of the conventional cell."], "on_the_method": {"known_error": "On compounds with a large volume per atom in our tests, it missed measured formation enthalpies by 0.06 eV per atom and volumes by 1.7% on average. Its competing phases and elements may have used any of our builds. Put on one zero, their energies agreed within 0.13 meV per atom in nine of ten, but about one magnetic run in fifty ended in another state."}}, "run_times": {"relaxation_and_ground_state": ["The learned potential PET-MAD, first guess at the structure, which DFT may not use (12 atoms): 13 s on 4 vCPUs (AMD EPYC).", "r²SCAN+rVV10 single point, 2 runs (12 atoms): 13 s (16 k-points) and 29 s (3×3×3 k-mesh, spin-polarised) on 4 vCPUs (Intel Xeon).", "r²SCAN+rVV10 relaxation, 2 runs (12 atoms): 11 s (3×3×3 k-mesh, 6 steps) and 16 s (96 k-points, 2 steps) on 16 vCPUs (Intel Xeon).", "r²SCAN+rVV10 single point with band energies, 2 runs (12 atoms, 3×3×3 k-mesh): 9 s (bands at 33 k-points) and 11 s (bands at 24 k-points) on 16 vCPUs (Intel Xeon).", "r²SCAN+rVV10+SOC single point with band energies, 2 runs (12 atoms, 16 k-points): 18 s (bands at 10 k-points) and 29 s (with a search for the band edges over many further k-points) on 16 vCPUs (Intel Xeon).", "Together these used 29 vCPU-minutes."]}}